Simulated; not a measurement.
{"formula": "AuC3NH5Cl", "space_group": "P2_1/m", "property": "spin–orbit splittings at the band edges", "method": {"name": "r²SCAN with spin–orbit coupling", "program": "dft", "known_error": "In our tests on 11 semiconductors with no atom heavier than tellurium, r²SCAN's split-off energies were typically 5% under the measured ones (in Carrier and Wei, arXiv:cond-mat/0403409), while its gaps are usually too narrow, and its spin splittings have had only one test against measurement (Sakano et al., arXiv:1205.3005)."}, "notes": ["The bands, and so the gap, were made self-consistent with spin–orbit coupling, with no atom moved.", "The crystal has an inversion, which with time reversal keeps every level twofold, so no band's spins are split.", "Coordinates of k are in the reciprocal axes of the conventional cell.", "The remaining notes are on the crystal's structure and ground state.", "A measured crystal that otherwise matches it is reported with a distortion to a lower symmetry, which the calculated one lacks.", "In a crystal of molecules, the gap in r²SCAN+rVV10 was typically 35 to 45% narrower than by G₀W₀ in our tests.", "With spin–orbit coupling a gap in r²SCAN+rVV10 is usually too narrow, so it needn't be nearer the real one than the gap without."], "values": {"r²SCAN_gap_without_the_coupling_eV": 3.66, "r²SCAN_gap_with_the_coupling_eV": 3.49, "valence_top_at": "near k = (0.46, 0, −0.58)", "conduction_bottom_at": "Γ", "valence_spin_splitting_meV": 0, "valence_spin_splitting_coefficient_α_eV_Å": 0, "conduction_spin_splitting_meV": 0, "conduction_spin_splitting_coefficient_α_eV_Å": 0}, "structure": {"cell": {"a": 4.286, "b": 6.142, "c": 9.934, "beta": 96.21}, "sites": [["N", "2e", 0.0395, 0.25, 0.1948], ["H", "2e", 0.0057, 0.25, 0.5311], ["H", "4f", 0.2597, 0.6053, 0.6881], ["H", "4f", 0.2767, 0.1054, 0.4426], ["Au", "2e", 0.3775, 0.25, 0.9381], ["C", "2e", 0.1288, 0.25, 0.4406], ["C", "2e", 0.166, 0.25, 0.0978], ["C", "2e", 0.8902, 0.25, 0.3156], ["Cl", "2e", 0.6204, 0.25, 0.7446]], "relaxed_in": "r²SCAN+rVV10", "starting_structure": "a measured one from the Crystallography Open Database"}, "ground_state": {"method": "r²SCAN+rVV10", "program": "dft", "energy_above_hull_meV_per_atom": 301, "magnetic_order": "none"}, "notes_on_the_results": {"notes": ["Without the coupling, neither edge is a threefold level that lies clear of the other bands, so no split-off energy is given.", "The remaining notes are on the crystal's structure and ground state.", "Its volume ends 8% smaller than in the measured structure from which it began. The calculation leaves out thermal and zero-point expansion.", "The crystal's relaxation began in space group P2_1 with 22 atoms in the primitive cell, and ended within 0.03 Å of the higher symmetry of space group P2_1/m."]}, "run_times": {"this_property": ["r²SCAN single point (22 atoms, 36 k-points): 8 s on 4 vCPUs (AMD EPYC).", "r²SCAN single point (22 atoms, 144 k-points): 7 s on 16 vCPUs (AMD EPYC).", "r²SCAN single point with band energies, 2 runs (22 atoms, 36 k-points): 6 s (bands at 37 k-points) and 9 s (bands at 94 k-points) on 16 vCPUs (AMD EPYC).", "r²SCAN+SOC single point with band energies (22 atoms, 36 k-points, with a search for the band edges over many further k-points): 14 s on 16 vCPUs (AMD EPYC).", "Together these used 10 vCPU-minutes."]}}